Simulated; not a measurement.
{"formula": "BaSr3Pt", "space_group": "I4mm", "property": "one free layer's structure and bands, and the energy to peel it off the crystal", "method": {"name": "r²SCAN+rVV10", "program": "dft", "known_error": "In our tests its exfoliation energies lay within the wide scatter of measurements for three crystals and 35% under the one measurement for a fourth, and of gapless layers only graphene has been compared, whose work function it put 0.3 eV too low."}, "notes": ["Energies are for each Å² that the layer has in the crystal.", "The layer is polar, so its work functions are for its lower face and then its upper one, by the heights in its structure.", "The layer's values leave out spin–orbit coupling.", "The layer was relaxed with about 14 Å of vacuum between its images, keeping its symmetry, and wasn't tested for distortions or unstable vibrations. Its cell is converged to about 0.3% by its stress, with any steps made between relaxations in fixed cells.", "The space group and the ground state are the bulk crystal's, as are the sizes of the errors in the later notes, though their warnings about the method hold for the layer too."], "caution": "Some of these results are doubtful; see the notes after them.", "structure": {"free_layer": {"layer_group_in_its_standard_setting": "p4mm", "cell": {"a": 5.909, "b": 5.909, "gamma": 90.0}, "columns": ["element", "x", "y", "height_Å"], "atoms": [["Ba", 0.0, 0.0, -2.986], ["Sr", 0.0, 0.5, 0.09], ["Sr", 0.5, 0.0, 0.09], ["Sr", 0.0, 0.0, 2.986], ["Pt", 0.0, 0.0, 0.039]], "relaxed_in": "r²SCAN+rVV10"}, "bulk_crystal": {"cell": {"a": 6.053, "c": 12.645}, "sites": [["Ba", "2a", 0, 0, 0], ["Sr", "2a", 0, 0, 0.4727], ["Sr", "4b", 0, 0.5, 0.2366], ["Pt", "2a", 0, 0, 0.239]], "relaxed_in": "r²SCAN+rVV10", "starting_structure": "a calculated one from the Open Quantum Materials Database"}}, "values": {"exfoliation_energy_meV_per_Å2": 57.8, "exfoliation_energy_meV_per_atom": 423, "layer_band_gap_eV": 0.0, "layer_work_function_eV": [2.31, 2.47], "layer_step_in_vacuum_level_eV": 0.16, "layer_magnetic_order": "none", "layer_thickness_between_outermost_nuclei_Å": 5.97, "layer_strain_when_freed_percent": -2.4, "layer_spacing_in_the_crystal_Å": 6.32, "shortest_contact_between_layers_Å": 4.29}, "ground_state": {"method": "r²SCAN+rVV10", "program": "dft", "energy_above_hull_meV_per_atom": 0, "magnetic_order": "none"}, "notes_on_the_results": {"notes": ["Those differ slightly, which adds to the error of any difference between the runs, and can by itself fail a check.", "The layer's bands touch or nearly do, so in this method any gap is under 0.05 eV.", "The shortest contact between the crystal's layers is Ba–Sr, which may be partly a chemical bond, unlike those in the van der Waals crystals of our tests."]}, "run_times": {"this_property": ["r²SCAN+rVV10 single point (5 atoms, 891 k-points): 45 s on 4 vCPUs (AMD EPYC).", "r²SCAN+rVV10 single point (5 atoms, 891 k-points): 23 s on 16 vCPUs (AMD EPYC).", "r²SCAN+rVV10 single point, 4 runs (5 atoms, cell with vacuum): from 32 s (81 k-points) to 2.8 min (81 k-points, spin-polarised) on 4 vCPUs (AMD EPYC), summing to 6.6 min.", "r²SCAN+rVV10 relaxation in a fixed cell, 4 runs (5 atoms, 81 k-points, cell with vacuum): from 38 s (3 steps) to 59 s (5 steps) on 16 vCPUs, summing to 3.4 min.", "r²SCAN+rVV10 single point with band energies (5 atoms, 100 k-points, bands at 44 k-points, cell with vacuum): 27 s on 16 vCPUs (AMD EPYC).", "r²SCAN+rVV10 single point with band energies (5 atoms, 100 k-points, bands at 17 k-points, cell with vacuum): 62 s on 4 vCPUs (AMD EPYC).", "Together these used 1.7 vCPU-hours."]}}